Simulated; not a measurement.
{"formula": "Ti3MnRu4", "space_group": "P4/mmm", "property": "altermagnetism and spin splitting", "method": {"name": "r²SCAN", "program": "dft", "known_error": "Its classing of a given order agreed with a second analysis for all 137 antiferromagnets in our tests, so it is as sure as the calculated order and structure."}, "notes": ["In the calculated order, spins are opposed in half of the Mn–Mn pairs at 3.06 Å and in half at 4.33 Å. The real crystal's pattern can be another.", "The remaining notes are on the crystal's structure and ground state.", "A non-collinear magnetic order, of which none was calculated, may be lower.", "r²SCAN can give a metal moments that are too large, or that the real one lacks, and can choose the wrong order."], "caution": "The crystal's structure or ground state is in some doubt; see the notes after the results.", "values": {"is_altermagnet": false, "largest_spin_moment_within_a_sphere_μB": 3.77}, "structure": {"cell": {"a": 3.063, "c": 12.171}, "sites": [["Ti", "1a", 0, 0, 0], ["Ti", "2g", 0, 0, 0.2544], ["Mn", "1b", 0, 0, 0.5], ["Ru", "2h", 0.5, 0.5, 0.1248], ["Ru", "2h", 0.5, 0.5, 0.3722]], "relaxed_in": "r²SCAN", "starting_structure": "a calculated one from the Alexandria database"}, "ground_state": {"method": "r²SCAN", "program": "dft", "energy_above_hull_meV_per_atom": 10, "magnetic_order": "antiferromagnetic"}, "notes_on_the_results": {"notes": ["It isn't an altermagnet, since a translation takes one spin's atoms to the other's, which makes the two spins' bands the same at every k-point. None of the orders that were searched is one.", "The remaining notes are on the crystal's structure and ground state.", "In its magnetic order, a distortion shifts atoms by up to 0.02 Å, which is averaged out in the structure that is given."]}}